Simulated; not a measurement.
{"series": "A free film of non-polar orthorhombic (Pbcn) HfO2 with (010) faces, 6 layers of cations thick, at its crystal's own lattice, with n × (H2O taken up) on each face of the cell", "what_changes": "the number n", "about": "These values are gathered from the members' own records, and the series may have further members that aren't given here. A pair of members is compared in the methods that have both. The methods disagree on it if two put it in opposite orders, each by more than any stated margin, and it's otherwise too close to tell if one is within that margin. Signs are counted likewise. A percentage is null where the mean size is within the margin. Agreement between methods doesn't show that they're right.", "quantities": [{"quantity": "the mean surface energy of its two faces, against free H2O at 0 K, in J/m²", "methods_and_checks": ["Single points, in VASP unless another code is named, on r²SCAN+rVV10 structures that the learned potential PET-MAD searched, at 0 K with static nuclei. One-shot HSE06 is HSE06's energy and levels on r²SCAN+rVV10's orbitals, without self-consistency. r²SCAN+rVV10's adsorption energies of water, with no vibrations, against 10 heats measured on oxides' powders: 39% off on average (our mark is 25%), and 10 are too large in size; the changes between them are 59% off (mark 50%), and 26 of 33 go the right way. This missed our marks. r²SCAN+rVV10's adsorption energies of water and ammonia, with no vibrations, against 6 from thermal desorption off single faces of TiO2 and MgO: 24% off on average (our mark is 25%), and 5 are too large in size; the changes between them are 40% off (mark 50%), and 6 of 6 go the right way. This met our marks. r²SCAN+rVV10's surface energies with water, against 7 measured on powders: 62% off on average (our mark is 25%), and 0 are too large in size; the changes between them are 92% off (mark 50%), and 13 of 17 go the right way. This missed our marks. A search with twice the effort, from another seed, found a lower form, by over 0.02 J/m², in 3 of 34 films with an ending or moved ions that keep their phase. The largest gain was 0.09 J/m², or 8% of their mean surface energy. The records give the forms so found, but a film with no such start may have missed as much."], "members": [{"member": "n = 1", "note": "A film that we count as having left this phase is 0.27 J/m² lower in r²SCAN+rVV10. Any faces with which it leaves its phase are passed over, so its faces needn't be those that it has at other thicknesses.", "r²SCAN+rVV10": 0.706, "r²SCAN": 0.632, "PBEsol": 0.472, "LDA": 0.333, "one-shot HSE06": 0.679, "HSE06": 0.674}, {"member": "n = 2", "note": "A film that we count as having left this phase is 0.18 J/m² lower in r²SCAN+rVV10. Any faces with which it leaves its phase are passed over, so its faces needn't be those that it has at other thicknesses.", "r²SCAN+rVV10": -0.098, "r²SCAN": -0.135, "PBEsol": -0.219, "LDA": -0.506, "one-shot HSE06": -0.029, "HSE06": -0.034}], "agreement": {"margin": 0.02, "all methods": {"on_each_member's_sign": {"agree": 2, "disagree": 0}, "on_each_pair's_order": {"agree": 1, "disagree": 0}}, "r²SCAN against r²SCAN+rVV10": {"on_each_member's_sign": {"agree": 2, "disagree": 0}, "on_each_pair's_order": {"agree": 1, "disagree": 0}, "mean_difference": -0.0555, "mean_absolute_difference_as_percent_of_the_mean_size": 13.8, "mean_absolute_difference_in_changes_between_members_as_percent_of_their_mean_size": 4.6}, "PBEsol against r²SCAN+rVV10": {"on_each_member's_sign": {"agree": 2, "disagree": 0}, "on_each_pair's_order": {"agree": 1, "disagree": 0}, "mean_difference": -0.177, "mean_absolute_difference_as_percent_of_the_mean_size": 44.2, "mean_absolute_difference_in_changes_between_members_as_percent_of_their_mean_size": 14.1}, "LDA against r²SCAN+rVV10": {"on_each_member's_sign": {"agree": 2, "disagree": 0}, "on_each_pair's_order": {"agree": 1, "disagree": 0}, "mean_difference": -0.39, "mean_absolute_difference_as_percent_of_the_mean_size": 97.1, "mean_absolute_difference_in_changes_between_members_as_percent_of_their_mean_size": 4.4}, "one-shot HSE06 against r²SCAN+rVV10": {"on_each_member's_sign": {"agree": 2, "disagree": 0}, "on_each_pair's_order": {"agree": 1, "disagree": 0}, "mean_difference": 0.021, "mean_absolute_difference_as_percent_of_the_mean_size": 11.9, "mean_absolute_difference_in_changes_between_members_as_percent_of_their_mean_size": 11.9}, "HSE06 against r²SCAN+rVV10": {"on_each_member's_sign": {"agree": 2, "disagree": 0}, "on_each_pair's_order": {"agree": 1, "disagree": 0}, "mean_difference": 0.016, "mean_absolute_difference_as_percent_of_the_mean_size": 11.9, "mean_absolute_difference_in_changes_between_members_as_percent_of_their_mean_size": 11.9}}}, {"quantity": "the film's energy over the compound's usual crystal, against free H2O at 0 K, in meV per cation", "methods_and_checks": ["Single points, in VASP unless another code is named, on r²SCAN+rVV10 structures that the learned potential PET-MAD searched, at 0 K with static nuclei. One-shot HSE06 is HSE06's energy and levels on r²SCAN+rVV10's orbitals, without self-consistency. r²SCAN+rVV10's adsorption energies of water, with no vibrations, against 10 heats measured on oxides' powders: 39% off on average (our mark is 25%), and 10 are too large in size; the changes between them are 59% off (mark 50%), and 26 of 33 go the right way. This missed our marks. r²SCAN+rVV10's adsorption energies of water and ammonia, with no vibrations, against 6 from thermal desorption off single faces of TiO2 and MgO: 24% off on average (our mark is 25%), and 5 are too large in size; the changes between them are 40% off (mark 50%), and 6 of 6 go the right way. This met our marks. r²SCAN+rVV10's surface energies with water, against 7 measured on powders: 62% off on average (our mark is 25%), and 0 are too large in size; the changes between them are 92% off (mark 50%), and 13 of 17 go the right way. This missed our marks. A search with twice the effort, from another seed, found a lower form, by over 0.02 J/m², in 3 of 34 films with an ending or moved ions that keep their phase. The largest gain was 0.09 J/m², or 8% of their mean surface energy. The records give the forms so found, but a film with no such start may have missed as much."], "members": [{"member": "n = 1", "note": "A film that we count as having left this phase is 0.27 J/m² lower in r²SCAN+rVV10. Any faces with which it leaves its phase are passed over, so its faces needn't be those that it has at other thicknesses.", "r²SCAN+rVV10": 307.7, "r²SCAN": 260.3, "PBEsol": 258.4, "LDA": 273.2, "one-shot HSE06": 245.5, "HSE06": 244.4}, {"member": "n = 2", "note": "A film that we count as having left this phase is 0.18 J/m² lower in r²SCAN+rVV10. Any faces with which it leaves its phase are passed over, so its faces needn't be those that it has at other thicknesses.", "r²SCAN+rVV10": 94.4, "r²SCAN": 56.9, "PBEsol": 75.1, "LDA": 50.5, "one-shot HSE06": 57.7, "HSE06": 56.4}], "agreement": {"margin": 3.0, "all methods": {"on_each_member's_sign": {"agree": 2, "disagree": 0}, "on_each_pair's_order": {"agree": 1, "disagree": 0}}, "r²SCAN against r²SCAN+rVV10": {"on_each_member's_sign": {"agree": 2, "disagree": 0}, "on_each_pair's_order": {"agree": 1, "disagree": 0}, "mean_difference": -42.4, "mean_absolute_difference_as_percent_of_the_mean_size": 21.1, "mean_absolute_difference_in_changes_between_members_as_percent_of_their_mean_size": 4.6}, "PBEsol against r²SCAN+rVV10": {"on_each_member's_sign": {"agree": 2, "disagree": 0}, "on_each_pair's_order": {"agree": 1, "disagree": 0}, "mean_difference": -34.3, "mean_absolute_difference_as_percent_of_the_mean_size": 17.1, "mean_absolute_difference_in_changes_between_members_as_percent_of_their_mean_size": 14.1}, "LDA against r²SCAN+rVV10": {"on_each_member's_sign": {"agree": 2, "disagree": 0}, "on_each_pair's_order": {"agree": 1, "disagree": 0}, "mean_difference": -39.2, "mean_absolute_difference_as_percent_of_the_mean_size": 19.5, "mean_absolute_difference_in_changes_between_members_as_percent_of_their_mean_size": 4.4}, "one-shot HSE06 against r²SCAN+rVV10": {"on_each_member's_sign": {"agree": 2, "disagree": 0}, "on_each_pair's_order": {"agree": 1, "disagree": 0}, "mean_difference": -49.4, "mean_absolute_difference_as_percent_of_the_mean_size": 24.6, "mean_absolute_difference_in_changes_between_members_as_percent_of_their_mean_size": 12.0}, "HSE06 against r²SCAN+rVV10": {"on_each_member's_sign": {"agree": 2, "disagree": 0}, "on_each_pair's_order": {"agree": 1, "disagree": 0}, "mean_difference": -50.6, "mean_absolute_difference_as_percent_of_the_mean_size": 25.2, "mean_absolute_difference_in_changes_between_members_as_percent_of_their_mean_size": 11.9}}}, {"quantity": "the film's gap, in eV", "methods_and_checks": ["Single points, in VASP unless another code is named, on r²SCAN+rVV10 structures that the learned potential PET-MAD searched, at 0 K with static nuclei. One-shot HSE06 is HSE06's energy and levels on r²SCAN+rVV10's orbitals, without self-consistency. The crystals' ionisation energies in HSE06, one-shot or self-consistent, against 9 from photoemission on oxides and GaN: 7% off on average (our mark is 10%), and 3 are too large in size; the changes between them are 71% off (mark 50%), and 24 of 27 go the right way. This missed our marks. A search with twice the effort, from another seed, found a lower form, by over 0.02 J/m², in 3 of 34 films with an ending or moved ions that keep their phase. The largest gain was 0.09 J/m², or 8% of their mean surface energy. The records give the forms so found, but a film with no such start may have missed as much. With hydrogen on the faces, the levels depend on which of several nearly tied arrangements is lowest. In 33 of our first 94 watered films with several forms, those within 0.1 eV of each other differed by over 0.5 eV in the vacuum's step, and by up to 1.9 eV, or 30% of an ionisation energy. One-shot gaps are wider than self-consistent ones by 10% in TiO2, 32% in CeO2, and within 5% of them in our other compounds that had both."], "members": [{"member": "n = 1", "note": "A film that we count as having left this phase is 0.27 J/m² lower in r²SCAN+rVV10. Any faces with which it leaves its phase are passed over, so its faces needn't be those that it has at other thicknesses.", "r²SCAN+rVV10": 4.78, "one-shot HSE06": 6.04, "HSE06": 5.91}, {"member": "n = 2", "note": "A film that we count as having left this phase is 0.18 J/m² lower in r²SCAN+rVV10. Any faces with which it leaves its phase are passed over, so its faces needn't be those that it has at other thicknesses.", "r²SCAN+rVV10": 5.36, "one-shot HSE06": 6.6, "HSE06": 6.49}], "agreement": {"margin": 0.05, "all methods": {"on_each_member's_sign": {"agree": 2, "disagree": 0}, "on_each_pair's_order": {"agree": 1, "disagree": 0}}, "one-shot HSE06 against r²SCAN+rVV10": {"on_each_member's_sign": {"agree": 2, "disagree": 0}, "on_each_pair's_order": {"agree": 1, "disagree": 0}, "mean_difference": 1.25, "mean_absolute_difference_as_percent_of_the_mean_size": 24.7, "mean_absolute_difference_in_changes_between_members_as_percent_of_their_mean_size": 3.4}, "HSE06 against r²SCAN+rVV10": {"on_each_member's_sign": {"agree": 2, "disagree": 0}, "on_each_pair's_order": {"agree": 1, "disagree": 0}, "mean_difference": 1.13, "mean_absolute_difference_as_percent_of_the_mean_size": 22.3, "mean_absolute_difference_in_changes_between_members_as_percent_of_their_mean_size": 0.0}}}, {"quantity": "the crystal's ionisation energy through the film's faces, as their mean, in eV", "methods_and_checks": ["Single points, in VASP unless another code is named, on r²SCAN+rVV10 structures that the learned potential PET-MAD searched, at 0 K with static nuclei. One-shot HSE06 is HSE06's energy and levels on r²SCAN+rVV10's orbitals, without self-consistency. The crystals' ionisation energies in HSE06, one-shot or self-consistent, against 9 from photoemission on oxides and GaN: 7% off on average (our mark is 10%), and 3 are too large in size; the changes between them are 71% off (mark 50%), and 24 of 27 go the right way. This missed our marks. A search with twice the effort, from another seed, found a lower form, by over 0.02 J/m², in 3 of 34 films with an ending or moved ions that keep their phase. The largest gain was 0.09 J/m², or 8% of their mean surface energy. The records give the forms so found, but a film with no such start may have missed as much. With hydrogen on the faces, the levels depend on which of several nearly tied arrangements is lowest. In 33 of our first 94 watered films with several forms, those within 0.1 eV of each other differed by over 0.5 eV in the vacuum's step, and by up to 1.9 eV, or 30% of an ionisation energy. One-shot gaps are wider than self-consistent ones by 10% in TiO2, 32% in CeO2, and within 5% of them in our other compounds that had both."], "members": [{"member": "n = 1", "note": "A film that we count as having left this phase is 0.27 J/m² lower in r²SCAN+rVV10. Any faces with which it leaves its phase are passed over, so its faces needn't be those that it has at other thicknesses.", "r²SCAN+rVV10": 7.35, "one-shot HSE06": 8.09, "HSE06": 8.08}, {"member": "n = 2", "note": "A film that we count as having left this phase is 0.18 J/m² lower in r²SCAN+rVV10. Any faces with which it leaves its phase are passed over, so its faces needn't be those that it has at other thicknesses.", "r²SCAN+rVV10": 6.74, "one-shot HSE06": 7.49, "HSE06": 7.49}], "agreement": {"margin": 0.05, "all methods": {"on_each_member's_sign": {"agree": 2, "disagree": 0}, "on_each_pair's_order": {"agree": 1, "disagree": 0}}, "one-shot HSE06 against r²SCAN+rVV10": {"on_each_member's_sign": {"agree": 2, "disagree": 0}, "on_each_pair's_order": {"agree": 1, "disagree": 0}, "mean_difference": 0.745, "mean_absolute_difference_as_percent_of_the_mean_size": 10.6, "mean_absolute_difference_in_changes_between_members_as_percent_of_their_mean_size": 1.6}, "HSE06 against r²SCAN+rVV10": {"on_each_member's_sign": {"agree": 2, "disagree": 0}, "on_each_pair's_order": {"agree": 1, "disagree": 0}, "mean_difference": 0.74, "mean_absolute_difference_as_percent_of_the_mean_size": 10.5, "mean_absolute_difference_in_changes_between_members_as_percent_of_their_mean_size": 3.3}}}, {"quantity": "the energy of the change from the bare film, against free H2O at 0 K, in eV for each (H2O taken up)", "methods_and_checks": ["Single points, in VASP unless another code is named, on r²SCAN+rVV10 structures that the learned potential PET-MAD searched, at 0 K with static nuclei. One-shot HSE06 is HSE06's energy and levels on r²SCAN+rVV10's orbitals, without self-consistency. r²SCAN+rVV10's adsorption energies of water, with no vibrations, against 10 heats measured on oxides' powders: 39% off on average (our mark is 25%), and 10 are too large in size; the changes between them are 59% off (mark 50%), and 26 of 33 go the right way. This missed our marks. r²SCAN+rVV10's adsorption energies of water and ammonia, with no vibrations, against 6 from thermal desorption off single faces of TiO2 and MgO: 24% off on average (our mark is 25%), and 5 are too large in size; the changes between them are 40% off (mark 50%), and 6 of 6 go the right way. This met our marks. r²SCAN+rVV10's surface energies with water, against 7 measured on powders: 62% off on average (our mark is 25%), and 0 are too large in size; the changes between them are 92% off (mark 50%), and 13 of 17 go the right way. This missed our marks. A search with twice the effort, from another seed, found a lower form, by over 0.02 J/m², in 3 of 34 films with an ending or moved ions that keep their phase. The largest gain was 0.09 J/m², or 8% of their mean surface energy. The records give the forms so found, but a film with no such start may have missed as much."], "members": [{"member": "n = 1", "note": "A film that we count as having left this phase is 0.27 J/m² lower in r²SCAN+rVV10. Any faces with which it leaves its phase are passed over, so its faces needn't be those that it has at other thicknesses.", "r²SCAN+rVV10": -1.65, "r²SCAN": -1.432, "PBEsol": -1.508, "LDA": -2.054, "one-shot HSE06": -1.172, "HSE06": -1.174}, {"member": "n = 2", "note": "A film that we count as having left this phase is 0.18 J/m² lower in r²SCAN+rVV10. Any faces with which it leaves its phase are passed over, so its faces needn't be those that it has at other thicknesses.", "r²SCAN+rVV10": -1.465, "r²SCAN": -1.326, "PBEsol": -1.304, "LDA": -1.695, "one-shot HSE06": -1.149, "HSE06": -1.151}], "agreement": {"margin": 0.03, "all methods": {"on_each_member's_sign": {"agree": 2, "disagree": 0}, "on_each_pair's_order": {"agree": 0, "disagree": 0, "too_close_to_tell": 1}}, "r²SCAN against r²SCAN+rVV10": {"on_each_member's_sign": {"agree": 2, "disagree": 0}, "on_each_pair's_order": {"agree": 1, "disagree": 0}, "mean_difference": 0.178, "mean_absolute_difference_as_percent_of_the_mean_size": 11.5, "mean_absolute_difference_in_changes_between_members_as_percent_of_their_mean_size": 42.7}, "PBEsol against r²SCAN+rVV10": {"on_each_member's_sign": {"agree": 2, "disagree": 0}, "on_each_pair's_order": {"agree": 1, "disagree": 0}, "mean_difference": 0.151, "mean_absolute_difference_as_percent_of_the_mean_size": 9.7, "mean_absolute_difference_in_changes_between_members_as_percent_of_their_mean_size": 10.3}, "LDA against r²SCAN+rVV10": {"on_each_member's_sign": {"agree": 2, "disagree": 0}, "on_each_pair's_order": {"agree": 1, "disagree": 0}, "mean_difference": -0.317, "mean_absolute_difference_as_percent_of_the_mean_size": 20.4, "mean_absolute_difference_in_changes_between_members_as_percent_of_their_mean_size": 94.1}, "one-shot HSE06 against r²SCAN+rVV10": {"on_each_member's_sign": {"agree": 2, "disagree": 0}, "on_each_pair's_order": {"agree": 0, "disagree": 0, "too_close_to_tell": 1}, "mean_difference": 0.397, "mean_absolute_difference_as_percent_of_the_mean_size": 25.5, "mean_absolute_difference_in_changes_between_members_as_percent_of_their_mean_size": 87.6}, "HSE06 against r²SCAN+rVV10": {"on_each_member's_sign": {"agree": 2, "disagree": 0}, "on_each_pair's_order": {"agree": 0, "disagree": 0, "too_close_to_tell": 1}, "mean_difference": 0.395, "mean_absolute_difference_as_percent_of_the_mean_size": 25.4, "mean_absolute_difference_in_changes_between_members_as_percent_of_their_mean_size": 87.6}}}, {"quantity": "the mean surface stress, in N/m", "methods_and_checks": ["Single points, in VASP unless another code is named, on r²SCAN+rVV10 structures that the learned potential PET-MAD searched, at 0 K with static nuclei. One-shot HSE06 is HSE06's energy and levels on r²SCAN+rVV10's orbitals, without self-consistency. It hasn't been checked against measurements. A search with twice the effort, from another seed, found a lower form, by over 0.02 J/m², in 3 of 34 films with an ending or moved ions that keep their phase. The largest gain was 0.09 J/m², or 8% of their mean surface energy. The records give the forms so found, but a film with no such start may have missed as much."], "members": [{"member": "n = 1", "note": "A film that we count as having left this phase is 0.27 J/m² lower in r²SCAN+rVV10. Any faces with which it leaves its phase are passed over, so its faces needn't be those that it has at other thicknesses.", "r²SCAN+rVV10": 0.79}, {"member": "n = 2", "note": "A film that we count as having left this phase is 0.18 J/m² lower in r²SCAN+rVV10. Any faces with which it leaves its phase are passed over, so its faces needn't be those that it has at other thicknesses.", "r²SCAN+rVV10": 0.32}]}]}